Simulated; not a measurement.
{"formula": "WSe2", "space_group": "P6_3/mmc", "property": "point defect", "of": {"defect": "Mg on W's site"}, "method": {"name": "r²SCAN+rVV10 supercell at one k-point, searched from several starting structures in PBEsol, corrected for its size, and set against HSE06's band edges, with the energies of the states that are stable or nearly so from a larger supercell of 114 atoms", "program": "VASP 6.6.1, with our DFT code for the band edges and the permittivity, and pydefect 0.10.1 for the correction", "known_error": "This sort of defect wasn't checked systematically, but donors' levels deeper than 0.1 eV were 0.4 eV from measured ones on average, and anion vacancies' 0.6 eV; formation energies were 0.5 eV off for Schottky and Frenkel pairs, nearly all in halides, and a like calculation of neutral oxygen vacancies was 0.8 eV off; those tests had no larger supercell."}, "notes": ["Charges from +2 to −2 were calculated, in a supercell of 54 atoms whose images lie 9.9 Å apart. There, at one mean-value k-point, away from Γ, VASP relaxed 21 defect structures with PBEsol, and then, with r²SCAN+rVV10, the best at each charge that the defect held. A relaxation stops, often at its first step in the second functional, once it is predicted to gain under 4 meV more in the first or 8 meV in the second, and that gain is counted. One that runs out of steps may have up to 50 meV left. The size correction (after Kumagai and Oba) uses a static permittivity of 6.4 to 14.6 by axis.", "The remaining notes are on the crystal's structure and ground state.", "The gap in r²SCAN+rVV10 is typically 20 to 30% too narrow, by our tests."], "caution": "Some of these results are doubtful; see the notes after them.", "structure": {"cell": {"a": 3.3, "c": 13.149}, "sites": [["W", "2c", "1/3", "2/3", 0.25], ["Se", "4f", "1/3", "2/3", 0.6233]], "relaxed_in": "r²SCAN+rVV10", "starting_structure": "a measured one from the Crystallography Open Database"}, "values": {"host_band_gap_eV": 1.5, "stable_charges": [0, -1, -2], "further_charges_may_be_stable": true, "transition_levels": [{"charges": "0/-1", "above_valence_band_eV": 0.34, "below_conduction_band_eV": 1.16}, {"charges": "-1/-2", "above_valence_band_eV": 1.07, "below_conduction_band_eV": 0.43}], "formation_energy_with_fermi_level_at_valence_band_top_eV": {"+2": 4.04, "+1": 3.74, "0": 3.53, "-1": 3.87, "-2": 4.94}, "formation_energy_with_fermi_level_in_mid_gap_eV": 3.12, "growth_for_these_energies": {"favours_the_defect": "most", "chemical_potentials_from_elements_at_0_K_eV": {"Mg": -2.88, "W": -1.71}, "in_equilibrium_with": ["solid MgSe₂ from the Materials Project"]}, "capture_of_a_carrier": {"charge_before": -2, "captures": "hole", "zero_phonon_line_eV": 1.07, "relaxation_energy_eV": 0.04, "mean_phonon_energy_meV": null, "huang_rhys_factor": null, "classical_barrier_to_nonradiative_capture_eV": null, "emission_peak_if_radiative_eV": 1.03, "emission_width_at_300_K_eV": 0.1}}, "ground_state": {"method": "r²SCAN+rVV10", "program": "our DFT code", "energy_above_hull_meV_per_atom": 0, "magnetic_order": "none"}, "notes_on_the_results": {"notes": ["Aligned by the mean electrostatic potential, HSE06's valence-band top lies 0.18 eV below r²SCAN+rVV10's, and its conduction-band bottom 0.20 eV above r²SCAN+rVV10's, whose gap is 1.12 eV with the supercell's settings. These values leave out spin–orbit coupling, which narrows the ground state's gap by 0.08 eV. Unless it is said below, a deep level stays put while those edges move, so its depth changes by that edge's shift.", "With r²SCAN+rVV10, VASP also relaxed the states that are stable or nearly so in a larger supercell, of 114 atoms whose images lie 14.4 Å apart, and corrected them likewise. That changed their energies by +0.01 eV at +1, +0.02 eV at 0, −0.11 eV at −1 and −0.08 eV at −2. The results include those changes, while the structures, the relaxation that follows a capture and any other state's energy are the first cell's. Counting from the valence-band top, the first cell alone gave (0/−1) at 0.47 eV; (−1/−2) at 1.04 eV. A still larger cell might move (0/−1) and the formation energy by up to as much again, either way.", "No positive state was found to be stable in the gap (though the crossing (+1/0) lies only 0.21 eV inside the valence band).", "At a charge of −2, with two unpaired electrons and 70% of the atoms' spin on four W, it has 6 Se at 2.60 Å, where W had 6 Se at 2.53 Å. At a charge of −1, with one unpaired electron and 71% of the atoms' spin on three W, it has 6 Se at 2.61 Å, where W had 6 Se at 2.53 Å. At a charge of 0, it has 6 Se at 2.60 to 2.63 Å, where W had 6 Se at 2.53 Å.", "At a charge of −2 the defect can capture a hole from the valence-band top, which frees 1.07 eV. The atoms then move, by 1.3 amu^½ Å in mass-weighted distance, and give 0.04 eV to phonons, so the emission peaks at 1.03 eV. They relax too little within the cell for the phonons' energy to be told from noise, but by a classical estimate the band is 0.10 eV wide at half its height at 300 K. As it came, that energy is 18 meV, for a Huang–Rhys factor of 2.1, which is only for information. The two states' parabolas cross 7.2 eV up, which is the classical barrier to capture without light. Any error in HSE06's gap passes into these energies. With so little relaxation the barrier can't be told from noise either. In our tests in GaN, this method's emission peaks were 0.15 to 0.9 eV too low.", "The spin isn't settled, since in the first supercell, with two unpaired electrons the charge of 0 lies only about 0.06 eV higher than with none; and with three unpaired electrons the charge of −1 lies only about 0.07 eV higher than with one; and with no unpaired electrons the charge of −2 lies only about 0.03 eV higher than with two.", "At a charge of +2 and +1, where it isn't stable, the last carriers may be the band's own, which only so small a cell holds near the defect. No charge more negative than −2 was calculated, though it may reach one, so a level may be missing, and the formation energy too high. This Mg has four valence electrons fewer than the W that it replaces, so the defect could take electrons as far as a charge of −4, and may well have further acceptor levels. Each charge's spin was chosen at a k-point that splits degenerate levels, and in PBEsol unless another came close there, so a higher one may be the true one. This Mg has no valence electron left to give once the defect's charge is −2, so at 0 the further holes are on the host's atoms. Only the nearest neighbours are listed, so longer bonds may be left out.", "The functionals r²SCAN+rVV10, HSE06 and DD-RSH-CAM agree that this defect can turn negative (an acceptor level), and that it is stable at a charge of 0, −1 and −2. A level counts here however deep it is, and needn't dope the crystal. Further charges may be stable in each. Of the levels that can be compared, (−1/−2) differs most: r²SCAN+rVV10, HSE06 and DD-RSH-CAM put it 71%, 77% and 78% of the way up their gaps, and differ by 7% of the gap. These results aren't independent: each hybrid starts from r²SCAN+rVV10's structures and spins and tries no other charge, and r²SCAN+rVV10 takes HSE06's band edges.", "Across a series of dopants on W's site in this crystal, r²SCAN+rVV10, HSE06 and DD-RSH-CAM mostly agree on the trend of the levels that all three give as values. Among 15 dopants, 109 pairs of those levels have the same charges and lie at least 5% of the gap apart in some functional, and all three put 108 of these pairs in the same order. That leaves out any level that one of them doesn't settle, on which they may agree less. On whether a dopant can turn positive, negative, both or neither anywhere in the gap, they agree for 13 of the 15 whose stable charges all three give."]}, "run_times": {"this_property": ["Our DFT code, r²SCAN single point, 2 runs (6 atoms): 4 s (363 k-points) and 6 s (98 k-points) on 4 vCPUs.", "Our DFT code, r²SCAN single point with band energies, 3 runs (6 atoms): from 4 s (98 k-points, bands at 27 k-points) to 15 s (243 k-points, bands at 4 k-points) on 4 vCPUs, summing to 28 s.", "Our DFT code, HSE06 single point with band energies (6 atoms, 128 k-points, bands at 3 k-points): 21 s on 16 vCPUs (AMD EPYC).", "Our DFT code, r²SCAN DFPT Γ-point phonons, permittivity and Born charges with their ground state (6 atoms, 128 k-points, further k-points of its own for the field's response): 44 s on 4 vCPUs (AMD EPYC 9R45).", "pydefect, finite-size charge corrections, 27 runs: 2 to 3 s each on 4 vCPUs (AMD EPYC), summing to 65 s.", "Its runs, timed or not, include those on the perfect crystal, and any on an element, but not those behind its hull of competing phases."]}}